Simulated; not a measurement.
{"formula": "ScMg2HfPd4", "space_group": "R-3m", "property": "orbital make-up of the electronic states", "method": {"name": "r²SCAN, with Löwdin's projections of the states", "program": "our DFT code", "known_error": "In our tests on 61 crystals, our DFT code and VASP agreed within 0.05 eV on a centre and 1 point on a share nine times in ten, but another choice of orbitals often changes a share by 10 to 60% of itself, and typically moves a centre by 0.1 eV, or by 0.3 for an early metal's d and 0.7 for a metal's p."}, "notes": ["Our DFT code projects the states on free atoms' orbitals, made orthogonal by Löwdin's method, and our own script averages over energy, so counts and shares are approximate.", "A shell's centre is the mean energy of the middle 80% of its filled states, over all its element's atoms, and its marks are the means around their 10% and 90% points. Its count includes its share of the bonds, so a formally empty shell has one too.", "Energies are from the Fermi level, and states are counted down to −12 eV, or −17 for Sc 3d and Hf 5d. A shell may have gaps between its marks, so its centre is a mean and needn't be a level. Weight in a distant band can pull a mark far out, and the centre too.", "Densities of states are of both spins, and are converged to about 5%, except beside narrow peaks and in dips. Those at the Fermi level are averaged over about 0.1 eV, so beside a steep edge they take in its tail.", "The rest of the states lies in shells that aren't named, such as most elements' outer s, or in no orbital, as between the atoms. Most metals' empty p shells aren't projected on, so their neighbours' counts and shares take in part of that weight.", "The d shell of Sc is wide enough to take in part of the neighbours' states, so its weight in the filled states and at the Fermi level can be too high.", "These states are calculated without spin–orbit coupling, which would split Hf 5d."], "structure": {"cell": {"a": 4.58, "c": 22.39}, "sites": [["Sc", "3a", 0, 0, 0], ["Mg", "6c", 0, 0, 0.2511], ["Hf", "3b", 0, 0, 0.5], ["Pd", "6c", 0, 0, 0.1271], ["Pd", "6c", 0, 0, 0.3766]], "relaxed_in": "r²SCAN", "starting_structure": "a calculated one from the Alexandria database"}, "values": {"filled_shells": {"Sc 3d": {"electrons_per_atom": 1.8, "centre_eV": -2.42, "lower_mark_eV": -4.6, "upper_mark_eV": -0.2}, "Hf 5d": {"electrons_per_atom": 3.0, "centre_eV": -2.84, "lower_mark_eV": -5.0, "upper_mark_eV": -0.3}, "Pd 4d": {"electrons_per_atom": 9.4, "centre_eV": -3.6, "lower_mark_eV": -4.7, "upper_mark_eV": -2.4}}, "states_at_the_fermi_level_per_eV_per_atom": 0.6, "mean_states_per_eV_per_atom_in_ranges_from_the_fermi_level": {"−1.5 to 0 eV": 0.41, "−0.3 to 0 eV": 0.6, "0 to 0.3 eV": 0.55, "0 to 1.5 eV": 0.51}, "shares_at_the_fermi_level_percent": {"Hf 5d": 25, "Sc 3d": 18, "Pd 4d": 17, "the rest": 39}, "states_at_the_fermi_level_per_eV_per_atom_of_its_element": {"Sc 3d": 0.87, "Hf 5d": 1.22, "Pd 4d": 0.21}}, "ground_state": {"method": "r²SCAN", "program": "our DFT code", "energy_above_hull_meV_per_atom": 0, "magnetic_order": "none"}, "notes_on_the_results": {"notes": ["Within 1.5 eV of the Fermi level the density of states, per eV and atom and averaged over about 0.1 eV, is highest (0.68) at +0.90 eV. It stays above half of that from −0.83 to +1.33 eV. Within 1.5 eV of the Fermi level it is lowest (0.23) at −1.00 eV."]}, "run_times": {"this_property": ["Our DFT code, r²SCAN single point with density of states (8 atoms, 9×9×9 k-mesh, 17×17×17 k-mesh for the density of states): 29 s on 16 vCPUs (AMD EPYC)."]}}